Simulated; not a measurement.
{"material": "amorphous As₂₉Ge₁₅S₄₆Te₁₀", "family": "infrared chalcogenide glasses", "design": {"base": "S", "second": "As", "second_percent": 29, "third": "Te", "third_percent": 10, "fourth": "Ge", "fourth_percent": 15}, "nominal_atomic_percent": {"As": 29.0, "Ge": 15.0, "S": 46.0, "Te": 10.0}, "method": "One cell of this glass, which learned potentials quenched from the melt and DFT then relaxed. One cell's values scatter about the glass's. The melts were cooled under a load, which was chosen to bring six trial glasses near their measured densities. So fast a quench leaves more disorder than a real glass has, and the composition may really crystallise or unmix. VASP then calculated the cells in r²SCAN+rVV10 at one k-point, without spin. A cell counts as relaxed if no force is over 0.15 eV/Å. A learned potential proposes how the ions follow a strain or a field, and directions in which it slides are pinned. That can leave one cell's modulus a fifth too high. The moduli are Voigt's averages, an upper bound. Neighbours are counted within 0.4 Å of the sum of their covalent radii but not across four-membered rings, and their means are over the atoms. The mean bond length averages each kind of bond's median. The formation energy is from the elements' crystals and molecules, whose runs had their own cutoff and k-meshes, with no correction. The electrons' responses are plain r²SCAN's. The spectrum is of independent electrons on a finer mesh, with the empty bands raised by HSE06's shift. Tauc's line is fitted where α is 100,000 to 400,000 per cm. The index is at 1550 nm, from that spectrum alone. The index leaves out the defects' absorption, below the Tauc gap or under 0.25 eV in r²SCAN. A nearly gapless cell's index can be a fifth from the others'.", "check_against_measurements": {"summary": "Against measurements on chalcogenide films and glasses, this method's mean error, and its root-mean-square error in a change, were: density 3% low and 4% (32 cases, and 1 with no value); Young's modulus 14% low and 20% (32 cases); index 7% high and 11% (18 cases); dielectric constant κ 4% high and 24% (8 cases, and 2 with no value); Tauc gap 22% low and 29% (27 cases). Over amorphous materials of all sorts, they were 1% high and 2% for 50 bond lengths, and 1% high and 13% for 53 coordination numbers. Between like materials the Tauc gap did no better than predicting no change. There were too few cases to judge dielectric constant κ. No formation energy or thermal conductivity was compared.", "properties": {"density": {"bar": "met", "least_change_taken_as_resolved": "10%"}, "Young's modulus": {"bar": "missed, with an error in a change of 20%, against a bar of 13% and 44% for predicting no change", "least_change_taken_as_resolved": "22%"}, "refractive index": {"bar": "missed, with an error in a change of 11%, against a bar of 3.5% and 22% for predicting no change", "least_change_taken_as_resolved": "13%"}, "mean bond length": {"bar": "missed, with an error in a change of 2.7% among films, against a bar of 2% and 22% for predicting no change", "least_change_taken_as_resolved": "4%"}, "mean coordination number": {"bar": "missed, with an error in a change of 13% (15% among films), against a bar of 10% and 69% for predicting no change", "least_change_taken_as_resolved": "17%"}}, "failed": {"Tauc gap, between like materials": "an error in a change of 29%, against a bar of 9% and 24% for predicting no change"}}, "atoms_in_the_cell": {"As": 28, "Ge": 15, "S": 45, "Te": 10}, "density_g_per_cm3": 3.669, "youngs_modulus_gpa": 19.241, "mean_coordination": 2.592, "mean_bond_length_angstrom": 2.349, "formation_energy_ev_per_atom": -0.118, "bulk_modulus_gpa": 15.282, "shear_modulus_gpa": 7.457, "failures": [], "structure_from_the_learned_potential": {"cubic_cell_side_angstrom": 13.861, "positions_angstrom": {"As": [[4.496, 10.19, 0.571], [10.446, 7.041, 9.726], [10.203, 10.487, 0.879], [12.599, 2.022, 7.401], [13.786, 2.726, 10.693], [1.061, 12.617, 10.082], [12.822, 0.959, 5.086], [0.775, 0.089, 7.948], [3.067, 0.797, 7.351], [9.126, 0.696, 12.299], [1.494, 3.33, 12.61], [5.45, 2.153, 5.495], [2.368, 3.32, 2.19], [7.262, 12.182, 1.735], [9.138, 1.543, 5.975], [12.073, 8.864, 0.891], [12.226, 12.689, 2.371], [4.9, 7.27, 7.842], [4.875, 11.815, 2.397], [1.758, 4.952, 7.36], [6.413, 8.209, 9.897], [2.601, 6.651, 5.706], [4.666, 9.683, 7.153], [3.714, 11.781, 12.703], [11.114, 7.343, 13.083], [6.798, 13.61, 12.553], [4.123, 13.851, 1.21], [11.556, 12.365, 13.8]], "Ge": [[3.267, 10.063, 10.961], [3.945, 6.721, 12.114], [5.647, 1.705, 9.241], [11.683, 13.608, 10.19], [6.175, 8.0, 4.515], [0.97, 10.73, 0.777], [8.002, 10.734, 5.753], [4.82, 5.532, 1.55], [11.499, 4.972, 2.315], [0.775, 4.276, 3.904], [4.808, 3.466, 12.291], [10.826, 9.01, 6.961], [13.441, 7.713, 6.897], [6.034, 13.79, 6.504], [12.604, 3.893, 13.758]], "S": [[3.817, 4.863, 10.86], [13.248, 5.68, 1.083], [9.315, 7.64, 7.86], [12.648, 4.475, 11.602], [12.535, 9.093, 8.393], [13.495, 5.644, 7.731], [2.418, 7.983, 11.121], [10.512, 11.342, 2.958], [6.021, 7.426, 12.04], [6.943, 0.006, 8.575], [6.493, 2.484, 11.194], [10.657, 3.488, 0.857], [8.06, 9.203, 4.117], [7.376, 12.767, 4.99], [1.643, 8.462, 6.607], [4.08, 4.409, 3.3], [1.999, 10.769, 9.235], [7.275, 11.56, 13.4], [10.016, 0.091, 0.448], [4.51, 9.396, 4.906], [12.384, 3.93, 4.072], [13.424, 9.795, 13.2], [12.738, 1.005, 11.705], [1.479, 3.321, 5.823], [3.559, 0.941, 9.572], [6.437, 6.633, 6.274], [11.947, 8.057, 5.27], [1.043, 6.47, 4.046], [0.076, 11.228, 2.719], [6.156, 7.162, 2.365], [11.14, 0.467, 8.139], [1.756, 12.501, 13.528], [12.849, 11.74, 10.08], [5.369, 10.198, 10.178], [6.082, 4.267, 0.133], [0.191, 2.253, 0.291], [10.069, 11.069, 6.545], [9.72, 12.855, 10.962], [3.265, 1.926, 12.774], [6.841, 10.287, 7.556], [10.029, 6.528, 2.843], [10.636, 0.655, 4.537], [4.041, 12.759, 6.579], [2.568, 9.356, 1.387], [3.13, 6.28, 0.309]], "Te": [[13.809, 12.484, 6.009], [9.701, 8.895, 11.478], [7.637, 2.698, 4.159], [9.728, 3.123, 9.46], [6.736, 0.904, 1.191], [8.969, 6.954, 0.668], [5.748, 3.67, 7.599], [8.543, 5.389, 10.461], [10.381, 3.751, 6.811], [2.671, 0.91, 3.205]]}}, "structure_relaxed_by_dft": {"cubic_cell_side_angstrom": 13.879, "positions_angstrom": {"As": [[4.552, 10.306, 0.567], [10.388, 6.974, 9.794], [10.148, 10.358, 1.053], [12.924, 1.549, 7.598], [13.674, 2.665, 10.688], [0.877, 12.688, 10.113], [12.876, 0.616, 5.236], [0.829, 13.617, 7.775], [3.369, 1.084, 6.831], [9.121, 0.676, 12.454], [1.447, 3.292, 12.559], [5.439, 2.098, 5.68], [2.335, 3.378, 2.144], [7.299, 12.305, 1.857], [9.135, 1.88, 5.744], [12.086, 8.807, 1.019], [12.206, 12.624, 2.425], [4.872, 7.357, 7.851], [4.849, 11.928, 2.436], [1.883, 5.038, 7.277], [6.399, 8.341, 9.862], [2.57, 6.745, 5.543], [4.625, 9.783, 7.163], [3.662, 11.839, 12.694], [11.156, 7.36, 13.122], [6.769, 13.663, 12.668], [4.165, 0.112, 1.256], [11.462, 12.228, 0.013]], "Ge": [[3.196, 10.132, 10.958], [3.909, 6.753, 12.042], [5.79, 1.789, 9.177], [11.566, 13.508, 10.268], [6.121, 8.056, 4.481], [0.995, 10.731, 0.836], [8.021, 10.724, 5.736], [4.763, 5.604, 1.497], [11.434, 4.843, 2.403], [0.736, 4.299, 3.863], [4.791, 3.498, 12.237], [10.8, 8.955, 7.049], [13.473, 7.712, 6.963], [6.234, 13.798, 6.512], [12.571, 3.805, 13.805]], "S": [[3.786, 4.882, 10.803], [13.155, 5.612, 1.117], [9.243, 7.635, 7.952], [12.583, 4.407, 11.638], [12.531, 9.044, 8.479], [13.694, 5.686, 7.881], [2.404, 8.02, 11.009], [10.56, 11.227, 3.119], [5.989, 7.483, 11.966], [6.954, 13.816, 8.661], [6.516, 2.48, 11.238], [10.669, 3.307, 0.959], [8.035, 9.211, 4.077], [7.587, 12.798, 4.991], [1.609, 8.538, 6.477], [4.07, 4.449, 3.247], [1.907, 10.858, 9.275], [7.267, 11.629, 13.549], [10.001, 0.006, 0.577], [4.514, 9.53, 4.92], [12.417, 3.852, 4.14], [13.418, 9.774, 13.323], [12.629, 0.962, 11.735], [1.501, 3.399, 5.795], [3.597, 1.368, 9.105], [6.348, 6.686, 6.251], [11.926, 7.965, 5.365], [1.004, 6.508, 3.914], [0.121, 11.254, 2.787], [6.084, 7.28, 2.298], [11.06, 0.412, 8.259], [1.738, 12.526, 13.594], [12.76, 11.657, 10.321], [5.315, 10.314, 10.173], [6.038, 4.36, 0.066], [0.228, 2.206, 0.281], [10.056, 11.018, 6.621], [9.632, 12.806, 11.147], [3.263, 1.924, 12.682], [6.811, 10.365, 7.546], [10.06, 6.547, 2.824], [10.747, 0.695, 4.561], [4.182, 12.884, 6.422], [2.663, 9.392, 1.386], [3.073, 6.312, 0.219]], "Te": [[13.34, 12.043, 6.253], [9.757, 8.916, 11.501], [8.22, 3.055, 3.645], [9.825, 3.125, 9.449], [6.808, 1.039, 1.311], [9.027, 6.767, 0.652], [6.346, 3.651, 7.514], [8.468, 5.318, 10.47], [10.45, 3.872, 6.884], [2.701, 1.006, 3.222]]}}, "run_times": ["melt and quench on a learned NEP in LAMMPS, and an anneal on PET-MAD-S 1.6, 6 runs (98 to 102 atoms): 821 to 1,360 s each on 4 vCPUs (AMD EPYC, Intel Xeon).", "r²SCAN+rVV10 relaxation in VASP, 6 runs (98 to 102 atoms): 446 to 1,208 s each on 16 vCPUs (AMD EPYC, Intel Xeon).", "r²SCAN response to a field in VASP, 4 runs (98 to 102 atoms): 2,306 to 3,555 s each on 16 vCPUs (AMD EPYC).", "r²SCAN+rVV10 force constants in VASP, 4 runs (98 to 102 atoms): 421 to 1,080 s each on 16 vCPUs (AMD EPYC, Intel Xeon).", "r²SCAN+rVV10 elastic constants in VASP, 5 runs (98 to 102 atoms): 851 to 1,665 s each on 16 vCPUs (AMD EPYC, Intel Xeon).", "HSE06 levels in VASP, 4 runs (98 to 102 atoms): 184 to 205 s each on 16 vCPUs (AMD EPYC).", "r²SCAN optical spectrum in VASP, 4 runs (98 to 102 atoms): 504 to 1,089 s each on 16 vCPUs (AMD EPYC).", "r²SCAN+rVV10 elastic constants in VASP, with no result: 1,931 s on 16 vCPUs (Intel Xeon)."]}